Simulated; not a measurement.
{"formula": "OsSe2", "space_group": "Pa-3", "property": "phonon spectrum", "method": {"name": "harmonic phonons by finite displacements in r²SCAN", "program": "The DFT code for the forces and phonopy 4.13 for the interpolation, with our own scripts for the force constants and sums", "known_error": "In our tests on crystals that r²SCAN makes metals without moments, the entropy at 298 K was typically 2% from the measured one and at worst 13% too low (13 crystals), the highest optical frequency at Γ, without any longitudinal shift, typically 4% and at worst 14% (14), and the zone's boundary wasn't tested."}, "notes": ["The force constants are from frozen waves at 4 distinct wavevectors, on a superlattice that is at least 11 Å across.", "The electrons are smeared by 0.15 eV, which weakens any anomaly that comes from the Fermi surface.", "The sums over the modes are given whether or not the crystal survives to each temperature, and leave out anharmonicity, thermal expansion and the electrons' part.", "The k-points can move a metal's low modes far: in our tests a denser mesh raised one by half in one metal, and made a large imaginary one real in another.", "An instability that the Fermi surface causes between the calculated wavevectors could be missed, as could a weak one to a uniform strain.", "The Debye temperature is that of a Debye spectrum with the same mean frequency, and can lie far from the usual one, which rests on the sound waves.", "The dispersion's lines are in the reciprocal axes of the conventional cell, and run from Γ up to the wave that doubles the primitive cell. A point with * is interpolated, which is least sure for the lowest branches, and can make a real mode imaginary.", "The values leave out spin–orbit coupling."], "caution": "Some of these results are doubtful; see the notes after them.", "values": {"has_imaginary_modes": false, "highest_frequency_cm-1": 280, "optical_frequencies_at_gamma_cm-1": [123, 127, 127, 127, 139, 139, 165, 165, 165, 195, 204, 204, 204, 212, 221, 221, 221, 222, 222, 239, 239, 239, 243, 243, 243, 244, 244, 252, 252, 252, 271, 271, 271], "frequencies_at_zone_boundary_cm-1": {"X": [80, 80, 82, 82, 141, 141, 147, 147, 149, 149, 157, 157, 184, 184, 186, 186, 216, 216, 220, 220, 232, 232, 234, 234, 239, 239, 242, 242, 246, 246, 253, 253, 272, 272, 279, 279], "M": [113, 113, 113, 113, 131, 131, 131, 131, 157, 157, 157, 157, 174, 174, 174, 174, 221, 221, 221, 221, 231, 231, 231, 231, 239, 239, 239, 239, 257, 257, 257, 257, 275, 275, 275, 275], "R": [131, 131, 131, 131, 133, 133, 133, 133, 148, 148, 148, 148, 172, 172, 172, 172, 215, 215, 215, 215, 244, 244, 244, 244, 245, 245, 245, 245, 259, 259, 259, 259, 268, 268, 268, 268]}, "dispersion_cm-1": {"(ζ, 0, 0)": {"ζ = 0": [0, 0, 0, 123, 127, 127, 127, 139, 139, 165, 165, 165, 195, 204, 204, 204, 212, 221, 221, 221, 222, 222, 239, 239, 239, 243, 243, 243, 244, 244, 252, 252, 252, 271, 271, 271], "ζ = 1/4*": [42, 42, 81, 114, 116, 134, 137, 140, 143, 161, 163, 164, 190, 193, 194, 195, 215, 219, 221, 225, 228, 228, 231, 235, 235, 241, 242, 246, 246, 247, 248, 255, 260, 274, 274, 277], "ζ = 1/2": [80, 80, 82, 82, 141, 141, 147, 147, 149, 149, 157, 157, 184, 184, 186, 186, 216, 216, 220, 220, 232, 232, 234, 234, 239, 239, 242, 242, 246, 246, 253, 253, 272, 272, 279, 279]}, "(ζ, ζ, 0)": {"ζ = 0": [0, 0, 0, 123, 127, 127, 127, 139, 139, 165, 165, 165, 195, 204, 204, 204, 212, 221, 221, 221, 222, 222, 239, 239, 239, 243, 243, 243, 244, 244, 252, 252, 252, 271, 271, 271], "ζ = 1/4*": [60, 77, 99, 120, 121, 128, 131, 139, 150, 158, 161, 163, 181, 184, 187, 190, 217, 222, 224, 226, 227, 228, 229, 234, 238, 238, 243, 244, 248, 249, 255, 255, 261, 274, 276, 279], "ζ = 1/2": [113, 113, 113, 113, 131, 131, 131, 131, 157, 157, 157, 157, 174, 174, 174, 174, 221, 221, 221, 221, 231, 231, 231, 231, 239, 239, 239, 239, 257, 257, 257, 257, 275, 275, 275, 275]}, "(ζ, ζ, ζ)": {"ζ = 0": [0, 0, 0, 123, 127, 127, 127, 139, 139, 165, 165, 165, 195, 204, 204, 204, 212, 221, 221, 221, 222, 222, 239, 239, 239, 243, 243, 243, 244, 244, 252, 252, 252, 271, 271, 271], "ζ = 1/4*": [86, 86, 113, 120, 132, 132, 134, 137, 137, 161, 162, 162, 172, 179, 181, 181, 219, 219, 225, 225, 226, 233, 233, 234, 240, 240, 245, 246, 246, 254, 258, 258, 263, 272, 272, 280], "ζ = 1/2": [131, 131, 131, 131, 133, 133, 133, 133, 148, 148, 148, 148, 172, 172, 172, 172, 215, 215, 215, 215, 244, 244, 244, 244, 245, 245, 245, 245, 259, 259, 259, 259, 268, 268, 268, 268]}}, "density_of_states": {"bin_width_cm-1": 20, "percent_of_modes": [0, 0, 1, 1, 3, 5, 10, 8, 11, 5, 6, 21, 18, 12, 0]}, "mean_frequency_cm-1": 199, "mean_frequency_by_element_cm-1": {"Os": 159, "Se": 218}, "debye_temperature_of_the_mean_frequency_K": 381, "widest_gap_cm-1": 8, "branch_groups": [{"branches": 16, "range_cm-1": [0, 204], "kinetic_energy_percent": {"Os": 59, "Se": 41}}, {"branches": 20, "range_cm-1": [212, 280], "kinetic_energy_percent": {"Se": 87, "Os": 13}}], "zero_point_energy_meV_per_atom": 37.0, "vibrational_free_energy_meV_per_atom": {"50 K": 37, "100 K": 35, "200 K": 20, "298 K": -4, "600 K": -121, "1000 K": -336}, "vibrational_entropy_J_per_K_mol_atoms": {"50 K": 1.5, "100 K": 7.3, "200 K": 19.5, "298 K": 28.3, "600 K": 45.0, "1000 K": 57.6}, "isochoric_heat_capacity_J_per_K_mol_atoms": {"50 K": 4.1, "100 K": 13.3, "200 K": 20.9, "298 K": 23.0, "600 K": 24.4, "1000 K": 24.8}, "isochoric_specific_heat_at_298_K_J_per_g_K": 0.198, "mean_on_site_force_constant_N_per_m": {"Os": 313, "Se": 233}, "rms_displacement_along_one_axis_at_298_K_Å": {"Os": 0.048, "Se": 0.054}, "rms_displacement_along_one_axis_at_0_K_Å": {"Os": 0.025, "Se": 0.033}}, "structure": {"cell": {"a": 5.976}, "sites": [["Os", "4a", 0, 0, 0], ["Se", "8c", 0.3784, 0.3784, 0.3784]], "relaxed_in": "r²SCAN", "starting_structure": "a measured one from the Crystallography Open Database"}, "ground_state": {"method": "r²SCAN", "program": "dft", "energy_above_hull_meV_per_atom": 0, "magnetic_order": "none"}, "notes_on_the_results": {"notes": ["The zone's boundary is listed only where a wave doubles the cell. The softest mode there has 57% of its kinetic energy on Os and 43% on Se, and moves the atoms mostly across the wavevector.", "It's calculated as a metal, without LO–TO splitting, so if the real crystal has a gap, the top of each band of modes may be too low.", "The remaining notes are on the crystal's structure and ground state.", "The ground state's bands, in r²SCAN, touch or overlap only slightly, and that functional can close a real gap.", "Spin–orbit coupling takes the ground state's density of states at the Fermi level from 0.02 to 0.20 per eV per atom."]}, "run_times": {"this_property": ["r²SCAN single point (12 atoms, 432 k-points): 24 s on 4 vCPUs (Intel Xeon).", "r²SCAN single point, 16 runs: from 27 s (12 atoms, 432 k-points) to 3.6 min (24 atoms, 216 k-points) on 16 vCPUs, summing to 33 min.", "phonopy, phonon spectrum and thermal properties from given force constants (12 atoms): 1 s on 4 vCPUs (Intel Xeon).", "phonopy, phonon density of states from given force constants (12 atoms): 1 s on 4 vCPUs (Intel Xeon).", "phonopy, phonon dispersion from given force constants (12 atoms): 1 s on 4 vCPUs (Intel Xeon).", "Together these used 8.9 vCPU-hours."]}}